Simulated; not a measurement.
{"formula": "Eu3ThAl8", "space_group": "R3m", "property": "magnetic ordering temperature, exchange couplings and magnons", "method": {"name": "r²SCAN+U (U = 5.4 eV on Eu) linear response, with a classical Monte Carlo", "program": "The DFT code and UppASD 6.0.2"}, "notes": ["These values belong to the calculated collinear order, which may well not be the real one, and another order would have others.", "The spins are turned slightly, with all the electrons free to relax, and the energy is mapped on E = −Σ J e·e over pairs of unit vectors, so a positive J favours parallel spins.", "The model leaves out anisotropy, which can hold a collinear order against a small gain.", "The Curie–Weiss temperature is much rougher than an ordering temperature, and can have the wrong sign where couplings compete.", "A coupling's neighbours are the number of such pairs that an atom of its first site has, on average.", "An element's sites are numbered as they come in the structure.", "The values leave out spin–orbit coupling.", "The remaining notes are on the crystal's structure and ground state.", "r²SCAN puts Eu's filled 4f levels too high, which narrows the gap of a compound of divalent Eu or closes it, and its volume can be 5% too small.", "r²SCAN can choose the wrong magnetic order in a metal."], "caution": "Some of these results are doubtful; see the notes after them.", "structure": {"cell": {"a": 5.677, "c": 27.78}, "sites": [["Eu", "3a", 0, 0, 0], ["Eu", "3a", 0, 0, 0.1243], ["Eu", "3a", 0, 0, 0.4983], ["Th", "3a", 0, 0, 0.624], ["Al", "3a", 0, 0, 0.3121], ["Al", "3a", 0, 0, 0.8111], ["Al", "9b", 0.166, 0.834, 0.8958], ["Al", "9b", 0.1675, 0.8325, 0.3943]], "relaxed_in": "r²SCAN", "starting_structure": "a guess, made by putting other elements into another crystal's structure, and relaxing or resizing it with learned potentials"}, "values": {"curie_temperature_K": null, "mean_field_temperature_K": null, "curie_weiss_temperature_K": 40, "model_keeps_the_order": false, "magnon_bandwidth_meV": null, "mean_spins_with_what_they_induce_μB": {"Eu1": 7.39, "Eu2": 7.25, "Eu3": 7.25}, "chief_couplings": [{"pair": "Eu1–Eu2", "distance_Å": 3.45, "neighbours": 1, "spins": "opposed", "J_meV": 6.99}, {"pair": "Eu1–Eu2", "distance_Å": 6.64, "neighbours": 6, "spins": "opposed", "J_meV": -1.94}, {"pair": "Eu1–Eu2", "distance_Å": 6.67, "neighbours": 3, "spins": "opposed", "J_meV": -1.99}, {"pair": "Eu2–Eu3", "distance_Å": 3.47, "neighbours": 3, "spins": "opposed", "J_meV": 6.92}, {"pair": "Eu2–Eu3", "distance_Å": 6.65, "neighbours": 3, "spins": "opposed", "J_meV": -1.54}, {"pair": "Eu1–Eu3", "distance_Å": 8.0, "neighbours": 3, "spins": "parallel", "J_meV": 2.74}]}, "ground_state": {"method": "r²SCAN", "program": "dft", "energy_above_hull_meV_per_atom": 3, "magnetic_order": "ferrimagnetic"}, "notes_on_the_results": {"notes": ["Europium's couplings are weak, so they can be sensitive to the PAW data, to the U, and to the orbitals on which that acts, which here are orthogonalised pseudo-atomic ones.", "In this calculation it is a metal. The moment on Th (0.16 μB) counts as induced, and not as a spin. Induced moments are by Hirshfeld's partitioning.", "All of one atom's couplings add up to: Eu1 +34.4, Eu2 −0.14, Eu3 +4.86 meV. In such a sum each counts as positive where it favours this order. The model fades them out between 12 and 24 Å, and each sum is of the faded ones, though the chief couplings are given whole. Couplings that aren't listed change these sums markedly. In the model, parallel spins lie 1.3 meV per spin above this order, with the structure held.", "Cooled in UppASD, the model ends in a spiral or canted state, 3.2 meV per spin below this order. That gain is 33.1% of the cooled state's energy. In that state the Eu2–Eu3 pairs at 3.47 Å that are opposed in this order have a mean cosine of +0.46, and the Eu1–Eu2 pairs at 6.64 Å that are opposed in this order have a mean cosine of −0.09.", "In a classical Monte Carlo (UppASD) the cooled state orders at 46 K, against 77 K in mean field. Since that state isn't the collinear order that was calculated, neither of its temperatures is given as a value. Couplings from small turns may not hold so far from the calculated order, so they suggest only that turning some spins would lower it. In a ferrimagnet the Curie–Weiss temperature describes only the susceptibility far above the transition, and says little about the transition itself.", "The response is on a k-mesh of 392 points, with a smearing of 0.1 eV.", "A metal's distant couplings converge slowly. In our test on 142 metals of up to 16 atoms, by the force theorem, a k-mesh 1.5 times as fine, with the couplings faded out by 36 Å, changed the mean-field temperature by a median 1%. It changed those stiffnesses and magnon speeds that we would give as values by a median 3%, and one in ten by over 14%, and it reversed the order's stability against small turns in 9 of the metals."]}, "run_times": {"this_property": ["r²SCAN+U single point (12 atoms, 64 k-points, spin-polarised, light settings): 13 s on 4 vCPUs (AMD EPYC).", "r²SCAN+U single point with exchange couplings (12 atoms, 392 k-points, spin-polarised): 6.8 min on 16 vCPUs (Intel Xeon).", "UppASD, classical Heisenberg Monte Carlo temperature scan with the model's ground state (3 spins and 995 couplings per cell, supercells of some thousands of spins): 7.4 min on 2 vCPUs (Intel Xeon).", "Together these used 2.1 vCPU-hours."]}}